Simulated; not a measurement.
{"formula": "Sc3ZrNi", "space_group": "C2/m", "property": "Bader charges", "method": {"name": "r²SCAN, with Bader's analysis of an all-electron density by linearised augmented plane waves (LAPW), on the structure that was relaxed by PAW", "program": "The DFT code, after a first analysis in the DFT code", "known_error": "LAPW is used since a first analysis by PAW showed a very flat density between the atoms. There a small change of the density can create, remove or multiply the electrons outside the atoms, and the DFT code warns that even a small error or strain can change an atom's charge by over 1 e. We give no figure for LAPW's own error, and these values are for one functional, one volume and one k-mesh, and for its default basis. A larger basis can still change or remove a faint maximum."}, "notes": ["Sites are numbered by element in the order of the structure's list, and are given only where an element's atoms differ by 0.05 e or more.", "A Bader charge is not an oxidation state: in a salt it's usually smaller, and in an alloy it also counts how the atoms share the space.", "Our own script averages the atoms' charges, and gives any maximum of the density on a bond between two like atoms of a non-metal or metalloid to those atoms.", "Electrons between the atoms, as in an electride, count as an atom's unless the density has a maximum there."], "caution": "The crystal's structure or ground state is in some doubt; see the notes after the results.", "structure": {"cell": {"a": 17.281, "b": 3.244, "c": 7.567, "beta": 102.8}, "sites": [["Sc", "4i", 0.0046, 0, 0.1989], ["Sc", "4i", 0.1788, 0, 0.8856], ["Sc", "4i", 0.1965, 0, 0.3147], ["Zr", "4i", 0.4099, 0, 0.4532], ["Ni", "4i", 0.3936, 0, 0.9309]], "relaxed_in": "r²SCAN", "starting_structure": "a calculated one from the Alexandria database"}, "values": {"mean_charges_e": {"Sc": 1.11, "Zr": -1.0, "Ni": -2.24}, "charges_of_unlike_sites_e": {"Sc1": 1.29, "Sc2": 0.96, "Sc3": 1.07}, "mean_basin_volumes_Å3": {"Sc": 14.6, "Zr": 32.4, "Ni": 26.6}, "electrons_outside_the_atoms_per_formula_unit": 0.09}, "ground_state": {"method": "r²SCAN", "program": "dft", "energy_above_hull_meV_per_atom": 79, "magnetic_order": "ferromagnetic"}, "notes_on_the_results": {"notes": ["The density has maxima away from the nuclei, whose 0.09 electrons per formula unit belong to no atom.", "Those maxima are faint: on the way to a nearby nucleus the density falls by at most 0.12%. The charges of a formula unit's atoms add up to the electrons outside the atoms, and so depend on them too.", "No other run in this record confirms LAPW's figures.", "The LAPW run was spin-polarised, and its cell of 10 atoms ended with an absolute magnetisation of 1.79 μB, for the first analysis's 1.74. Its warning lost_moment compares with the moments that it began with.", "The remaining notes are on the crystal's structure and ground state.", "DFT often gives a metal weak moments that the real one lacks, so this one's may not be real."]}, "run_times": {"this_property": ["r²SCAN single point with Bader charges (10 atoms, 450 k-points, spin-polarised): 63 s on 16 vCPUs (AMD EPYC).", "r²SCAN all-electron LAPW single point with Bader charges (10 atoms, 450 k-points, spin-polarised): 26 min on 4 vCPUs (Intel Xeon).", "Together these used 2.0 vCPU-hours."]}}